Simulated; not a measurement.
{"subject": "Diffusion of one Co adatom on Mo(110) with In in a quarter of its top layer", "series": ["Adatoms on Mo(110) with In in a quarter of its top layer, in which the adatom changes", "Co adatoms on Mo(110), with a solute in a quarter of its top layer, in which the solute changes"], "substrate": "The cell has In₄Mo₆₀ and one adatom, in 10.89 × 10.89 Å at 109°, and is 22.2 Å high. It was cut from the bcc crystal (a = 3.143 Å in r²SCAN+rVV10), with close-packed rows along x, and its lowest 32 atoms are held. The added element's arrangement is a chosen model, p(2×2), and wasn't compared with others, such as mixed, clustered or misfitted ones. The clean slab was relaxed in each semilocal method, also from one random shake, which found nothing lower by over 0.02 eV. No other reconstruction was tried, whatever the real face does.", "method": {"r²SCAN+rVV10": "Plane-wave PAW in the DFT code, with a cutoff of 510 eV (the middle of a smooth one), 3 × 3 k-points centred on Γ, Gaussian smearing of 0.15 eV extrapolated to zero, and a dipole correction. Spin is collinear, with a free moment. Each site and saddle is converged to 0.03 eV/Å on DFT's own forces, and each saddle's DFT curvature along its path is negative or nearly zero, unless a doubt says otherwise. Forces had an SCF tolerance of 1e-6 eV an atom, which is looser than the default. Each energy had the default, and the program's search for lower electronic states.", "PBEsol": "Converged in the same way at its own lattice constant (-0.4%), with a cutoff of 420 eV. Its points began at r²SCAN+rVV10's, and it had no search of its own for other sites or paths.", "RPBE": "Converged in the same way at its own lattice constant (+1.0%), with a cutoff of 420 eV. Its points began at r²SCAN+rVV10's, and it had no search of its own for other sites or paths.", "search": "The learned potential PET-OMat-S v1.0.0, corrected to this case's 23 r²SCAN+rVV10 points, proposed the structures. From 14 unlike places it found 2 sites and traced 4 paths between sites, and 2 exchanges with one surface atom, of which DFT followed the lowest if it came within about 0.6 eV of the hops. Every energy here is DFT's, but which sites a saddle joins, and the stability of each point in other directions, rest on that corrected potential. An exchange that DFT didn't follow can still end far below the adatom's lowest site.", "left_out": "The energies have no zero-point or thermal part, and no spin–orbit coupling. The cell is neutral, and the surface has no defects but those named."}, "known_errors": ["No measurement on a strained, capped, alloyed or partly covered metal was compared. Against 87 measured barriers on flat faces, mostly of metals, r²SCAN+rVV10's median error is 26% (0.08 eV), more often too high than too low, which misses our mark of 20%. Between cases that share an adatom or a substrate and differ by over 0.1 eV, it has the right order in 169 of 186 pairs, with a mean error of 47% of the mean difference. The measurements have errors too, and those of different laboratories sometimes differ severalfold. On the 67 that all three have, the median errors are 25% in r²SCAN+rVV10, 26% in PBEsol and 19% in RPBE.", "Against 26 measured adsorption energies of metal atoms, nearly all on metals, r²SCAN+rVV10's median error is 26% (0.53 eV; always guessing the measured median gives 15%), and it binds too strongly in 21. That misses our mark of 10%.", "A harder search from other starts, begun on another potential, was made for 24 random cases of this sort. It changed none of 31 barriers by over 0.03 eV, and 2 more had a value in only one of the searches. Rearranged structures are only met by chance, and it met one over 0.1 eV below the usual search's lowest in 1 of those cases. In one its lowest site was 1.6 eV (20%) higher.", "In 15 random cases on flat metals, two more layers with a finer k-mesh and more vacuum changed barriers by a mean of 0.01 eV (2% of their mean size) and at most 0.03 eV, and adsorption energies by a mean of 0.04 eV (1% or less of their mean size) and at most 0.14 eV. In 1 case the larger cell gave no barrier. In one more the two cells' lowest sites were unlike structures, 2.8 eV apart.", "In 11 random cases on flat metals, a wider cell changed barriers by a mean of 0.01 eV (3% of their mean size) and at most 0.07 eV, and adsorption energies by a mean of 0.04 eV (1% of their mean size) and at most 0.11 eV. In one more the two cells' lowest sites were unlike structures, 1.1 eV apart."], "meanings": "An adsorption energy is from the clean slab and the free atom, and is negative where the atom binds. A barrier for hopping is the highest saddle on the lowest route that was found from the adatom's lowest site to a copy of it, less that site's energy. A structure counts as rearranged, and not as a site, if an atom of the slab has left its place, or if the adatom lies over 2 Å below where it would touch the slab from above (by covalent radii).", "energies_eV": {"barrier for hopping, in the easiest direction": {"r²SCAN+rVV10": 0.95, "PBEsol": 1.209, "RPBE": 1.056}, "adsorption energy": {"r²SCAN+rVV10": -4.051, "PBEsol": -4.959, "RPBE": -3.704}}, "agreement_between_methods": ["The barrier for hopping spans 0.259 eV among these 3 methods, or 24% of their mean size.", "The adsorption energy spans 1.255 eV among these 3 methods, or 30% of their mean size.", "They agree on the sign of each energy that more than one of them gives."], "rates_per_second": {"about": "At 25, 100, 250 and 400 °C, for crossing one copy of that saddle from the site that its barrier counts from, by transition-state theory with no tunnelling or recrossing. Every method takes r²SCAN+rVV10's prefactors, which treat the adatom alone, on a held slab, as a quantum harmonic oscillator. The prefactors haven't been checked against measurements, and an error of 0.1 eV in a barrier changes a rate 49-fold at 25 °C and 5.6-fold at 400 °C.", "hopping, in the easiest direction": {"prefactor": "4.0e12, 4.0e12, 4.0e12, 4.0e12 (from vibrations of 3.1, 3.5 and 5.2 THz at the site, and 2.5 and 5.7 THz across the saddle)", "r²SCAN+rVV10": "3.5e-4, 5.9e-1, 2.8e3, 3.1e5", "PBEsol": "1.5e-8, 1.9e-4, 9.0e0, 3.5e3", "RPBE": "5.7e-6, 2.2e-2, 2.7e2, 4.9e4", "fastest_over_slowest": "2.4e4, 3.1e3, 3.1e2, 87"}}, "routes_in_r²SCAN+rVV10": {"barrier for hopping, in the easiest direction": "Routes of this height span the whole plane. On the corrected potential one of them has 2 moves, of 3.2 and 2.3 Å, and advances by (-5.4, 0.0) Å."}, "sites_and_saddles_in_r²SCAN+rVV10": {"lowest site": {"place": "0.3 Å from a threefold site", "nearest_neighbours_A": "2 Mo at 2.47, 1 Mo at 2.57", "height_over_the_clean_slab's_outermost_atom_A": 1.14, "most_displaced_atom_of_the_slab": "Mo, by 0.09 Å", "adatom's_Bader_charge_e": -0.21, "adatom's_Hirshfeld_moment_muB": 2.04, "cell's_moment_muB": 2.53, "change_in_the_work_function_eV": -0.26, "atoms_around_the_adatom_A": "Co 0.00 0.00 0.00; Mo -0.60 -1.59 -1.79; Mo 1.30 1.10 -1.79; Mo -1.54 1.09 -1.75; In 2.15 -1.52 -1.11; In -3.31 -1.50 -1.11; In 0.31 3.63 -1.11; Mo 0.36 -0.26 -3.88"}, "saddle of the hop": {"energy_over_the_lowest_site_eV": 0.95, "place": "0.5 Å from the site atop an atom", "nearest_neighbours_A": "1 Mo at 2.32", "height_over_the_clean_slab's_outermost_atom_A": 1.52, "most_displaced_atom_of_the_slab": "Mo, by 0.07 Å", "adatom's_Bader_charge_e": 0.0, "adatom's_Hirshfeld_moment_muB": 2.1, "cell's_moment_muB": 2.24, "change_in_the_work_function_eV": -0.37, "adatom's_rough_share_of_the_motion_along_the_path": 0.96, "atoms_around_the_adatom_A": "Co 0.00 0.00 0.00; Mo -0.52 0.02 -2.27; In 2.27 0.01 -1.48; Mo 0.41 -2.53 -2.13; In -3.20 0.03 -1.47; Mo 1.30 2.57 -2.19; Mo -1.43 2.58 -2.13; Mo -2.32 -2.53 -2.21"}, "other site 1": {"energy_over_the_lowest_site_eV": 0.558, "place": "0.3 Å from a long bridge (the lattice's own site)", "nearest_neighbours_A": "1 Mo at 2.35, 1 In at 2.56, 2 Mo at 2.71", "height_over_the_clean_slab's_outermost_atom_A": 1.15, "most_displaced_atom_of_the_slab": "In, by 0.44 Å", "adatom's_Bader_charge_e": -0.19, "adatom's_Hirshfeld_moment_muB": 1.9, "cell's_moment_muB": 1.83, "change_in_the_work_function_eV": -0.22, "atoms_around_the_adatom_A": "Co 0.00 0.00 0.00; Mo 0.86 1.22 -1.82; In -1.34 -1.89 -1.08; Mo -1.89 0.86 -1.75; Mo 1.44 -1.50 -1.75; Mo -0.17 -0.24 -3.92; Mo -0.12 3.68 -1.82; Mo 3.51 1.12 -1.82"}}, "clean_surface": {"work_function_eV": {"r²SCAN+rVV10": 4.65, "PBEsol": 4.61, "RPBE": 4.33}}, "free_atom": {"moment_muB": {"r²SCAN+rVV10": 3.0, "PBEsol": 3.0, "RPBE": 3.0}}, "run_times": ["r²SCAN+rVV10 relaxation of a bulk metal in the DFT code (1 atoms): 9 s on 8 vCPUs (AMD EPYC).", "r²SCAN+rVV10 relaxation of a clean slab (64 atoms): 429 s on 16 vCPUs (AMD EPYC).", "search for sites and paths on the learned potential PET-OMat-S v1.0.0 (65 atoms): 139 s on 8 vCPUs (Intel Xeon).", "r²SCAN+rVV10 single points that steer the search in the DFT code, 5 runs (65 atoms): 290 to 575 s each on 16 vCPUs (AMD EPYC, Intel Xeon, Intel Xeon 6975P-C).", "search for sites and paths on the learned potential PET-OMat-S v1.0.0, corrected to the DFT points so far, 2 runs (65 atoms): 217 to 256 s each on 8 vCPUs (AMD EPYC, Intel Xeon).", "r²SCAN+rVV10 points that settle a minimum, and its search for lower states, in the DFT code, 2 runs (65 atoms): 964 to 1,268 s each on 16 vCPUs (Intel Xeon 6975P-C).", "r²SCAN+rVV10 points that settle a saddle, and its search for lower states, in the DFT code (65 atoms): 3,528 s on 16 vCPUs (AMD EPYC 9755).", "r²SCAN+rVV10 single point of a clean slab, with the search for lower states, in the DFT code (64 atoms): 907 s on 16 vCPUs (Intel Xeon 6975P-C).", "r²SCAN+rVV10 states of a free atom in the DFT code (1 atoms): 152 s on 8 vCPUs (AMD EPYC).", "r²SCAN+rVV10 single points for the adatom's vibrations in the DFT code, 2 runs (65 atoms): 911 to 3,127 s each on 16 vCPUs (AMD EPYC, Intel Xeon 6975P-C).", "PBEsol relaxation of a bulk metal in the DFT code (1 atoms): 7 s on 8 vCPUs (AMD EPYC).", "PBEsol relaxation of a clean slab, 2 runs (64 atoms): 28 to 211 s each on 16 vCPUs (AMD EPYC).", "PBEsol single point of a clean slab, with the search for lower states, in the DFT code (64 atoms): 180 s on 16 vCPUs (AMD EPYC).", "PBEsol states of a free atom in the DFT code (1 atoms): 26 s on 8 vCPUs (AMD EPYC).", "PBEsol points that settle a minimum, and its search for lower states, in the DFT code (65 atoms): 341 s on 16 vCPUs (Intel Xeon).", "PBEsol points that settle a saddle, and its search for lower states, in the DFT code (65 atoms): 802 s on 16 vCPUs (Intel Xeon).", "RPBE relaxation of a bulk metal in the DFT code (1 atoms): 7 s on 8 vCPUs (AMD EPYC).", "RPBE relaxation of a clean slab, 2 runs (64 atoms): 25 to 210 s each on 16 vCPUs (AMD EPYC).", "RPBE single point of a clean slab, with the search for lower states, in the DFT code (64 atoms): 216 s on 16 vCPUs (AMD EPYC).", "RPBE states of a free atom in the DFT code (1 atoms): 30 s on 8 vCPUs (AMD EPYC).", "RPBE points that settle a minimum, and its search for lower states, in the DFT code (65 atoms): 307 s on 16 vCPUs (AMD EPYC).", "RPBE points that settle a saddle, and its search for lower states, in the DFT code (65 atoms): 691 s on 16 vCPUs (AMD EPYC)."]}